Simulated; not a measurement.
{"formula": "CaC2", "space_group": "I4/mmm", "property": "point defect", "of": {"defect": "Si on C's site"}, "method": {"name": "HSE06 supercell at one k-point, with the atoms held where r²SCAN left them after a search in PBEsol, and corrected for its size", "program": "VASP 6.6.1, with our DFT code for the band gap and the permittivities, and pydefect 0.10.1 for the correction"}, "notes": ["Charges from +4 to −2 were calculated, in a supercell of 48 atoms whose images lie 10.0 Å apart. There, at one mean-value k-point, away from Γ, VASP relaxed 25 defect structures with PBEsol, and then, with r²SCAN, the best at each charge that the defect held. A relaxation stops, often at its first step in the second functional, once it is predicted to gain under 4 meV more in the first or 8 meV in the second, and that gain is counted. One that runs out of steps may have up to 50 meV left. The size correction (after Kumagai and Oba) uses a static permittivity of 7.4 to 10.3 by axis.", "An electron that might trap itself beside it wasn't sought. Only the nearest neighbours are listed, so longer bonds may be left out.", "The remaining notes are on the crystal's structure and ground state.", "The gap in r²SCAN is typically 20 to 30% too narrow, by our tests."], "caution": "Some of these results are doubtful; see the notes after them.", "structure": {"cell": {"a": 3.866, "c": 6.393}, "sites": [["Ca", "2a", 0, 0, 0], ["C", "4e", 0, 0, 0.4021]], "relaxed_in": "r²SCAN", "starting_structure": "a calculated one from the Materials Project"}, "values": {"host_band_gap_eV": 2.61, "stable_charges": null, "transition_levels": [{"charges": "+4/+2", "above_valence_band_eV": null, "below_conduction_band_eV": null}, {"charges": "+2/0", "above_valence_band_eV": null, "below_conduction_band_eV": null}]}, "ground_state": {"method": "r²SCAN", "program": "our DFT code", "energy_above_hull_meV_per_atom": 94, "magnetic_order": "none"}, "notes_on_the_results": {"notes": ["VASP then ran HSE06 on three of the defect's structures and on the perfect cell, with the atoms held. Those are the states that were stable in r²SCAN or might become so, and the hybrid hasn't tested any other charge. The valence-band top is the perfect cell's highest level, moved by r²SCAN's step from its k-point to the true top, and the gap of 2.6 eV is HSE06's by our DFT code.", "As the Fermi level rises through the gap, the defect's charge seems to go from +4 to +2, then 0. (+4/+2) isn't settled: at a charge of +3, its electron might trap itself in so polar a crystal, and no distortion that would trap it was calculated. Whatever that state's energy, the charges +4 and +2 cross 1.91 eV above the valence-band top and 0.70 eV below the conduction-band bottom. The charge of +2 may not be stable at all, since the state at a charge of +3 may lie lower. (+2/0) isn't settled: at a charge of +1, its electron might trap itself in so polar a crystal, and no distortion that would trap it was calculated. The charge of 0 may not be stable at all, since the state at a charge of +1 may lie lower. No negative state was found to be stable in the gap.", "Counting from the valence-band top, the study from r²SCAN's energies, in the same gap, has (+4/+2) unsettled at 1.82 eV; (+2/+1) not settled; (+1/0) not settled. Not all of that study's levels are settled.", "At a charge of 0, it has 3 C at 1.74 to 1.88 Å, where C had 1 C at 1.25 Å, and lies 1.0 Å off the site, and 3 C atoms have moved 0.7 to 0.9 Å off their sites. At a charge of +2, it has 4 C at 1.73 to 1.92 Å, where C had 1 C at 1.25 Å, and lies 1.5 Å off the site, and 4 C atoms have moved 0.6 to 0.7 Å towards the defect's site. At a charge of +4, it has 4 C at 1.78 to 1.88 Å, where C had 1 C at 1.25 Å, and lies 1.7 Å off the site, and 2 C atoms have moved 1.4 to 1.7 Å off their sites.", "At a charge of 0 a carrier has a wide orbital, which in so small a cell gains up to 0.17 eV too much by exchange with itself, so it may be bound that much less.", "At a charge of +4 at least one starting structure didn't settle, or rearranged the whole cell, and is left out.", "These further numbers aren't settled. By HSE06's own states, at +4, +2 and 0, (+2/0) lies 0.33 eV below the conduction-band bottom. The energy of so spread an electron depends on the cell. At its one k-point, the perfect crystal's lowest empty level lies 0.21 eV above the conduction-band bottom, and the electron gains up to 0.17 eV by exchange with itself.", "HSE06 often makes so wide a gap too narrow, by a few tenths of an eV or, in the widest, by over 2 eV, so levels may lie further from one edge or both than is given, and one just inside the true gap may be missed.", "Another form of this crystal is 4 meV per atom lower, so this one may be unstable to a distortion that this supercell can't hold."], "on_the_method": {"known_error": "This sort of defect wasn't checked systematically, but donors' levels deeper than 0.1 eV were 0.3 eV from measured ones on average, and anion vacancies' 0.5 eV."}}, "run_times": {"this_property": ["Our DFT code, r²SCAN single point (3 atoms, 200 k-points): 4 s on 4 vCPUs (AMD EPYC).", "Our DFT code, HSE06 single point with band energies (3 atoms, 6×6×6 k-mesh, bands at 3 k-points): 11 s on 16 vCPUs (AMD EPYC).", "Our DFT code, r²SCAN single point with band energies (3 atoms, 432 k-points, bands at 4 k-points): 4 s on 4 vCPUs (AMD EPYC).", "Our DFT code, r²SCAN DFPT Γ-point phonons, permittivity and Born charges with their ground state (3 atoms, 7×7×7 k-mesh, further k-points of its own for the field's response): 14 s on 4 vCPUs (AMD EPYC).", "pydefect, finite-size charge corrections, 31 runs: 2 to 3 s each on 4 vCPUs (AMD EPYC), summing to 85 s.", "Its runs, timed or not, include those on the perfect crystal, and the semilocal search for the defect's structures."]}}